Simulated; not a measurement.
{"material": "amorphous Si₆₄C₂₆O₁₀ at 2.358 g/cm³", "nominal_atomic_percent": {"C": 26.0, "O": 10.0, "Si": 64.0}, "how_its_cells_were_made": "Learned potentials (NEPs) cooled 6 melts of about 100 atoms (starting temperature 3100 to 3600 K) at 6.8 to 32 K/ps, at the stated density. Of several coolings of each, the amorphous one of lowest energy was annealed by the learned potential PET-MAD. The amorphous ones were 5 from the NEP fitted to PBEsol. VASP, in r²SCAN+rVV10 without spin, then relaxed each glass's atoms at 0 K. Springs hindered gas molecules from forming while it was hot, and O from bonding to C or H. The density is an input. So fast a quench leaves far more dangling bonds than a real film has, and the composition may really crystallise or unmix.", "remarks": ["Some of these results are doubtful; see the notes after them."], "cell": "Number 4 of 5. One cell's values scatter about the glass's.", "atoms_in_the_cell": {"C": 26, "O": 10, "Si": 64}, "structure": {"method": "A learned potential's quench, last relaxed in r²SCAN+rVV10 by our DFT code.", "cubic_cell_side_angstrom": 11.692, "positions_angstrom": {"C": [[3.97, 10.8, 6.47], [6.56, 5.68, 7.6], [9.74, 9.67, 10.7], [6.75, 10.68, 7.79], [11.18, 11.22, 5.38], [2.57, 10.36, 8.99], [9.71, 11.09, 7.93], [11.62, 8.31, 1.06], [9.83, 6.6, 10.65], [6.64, 6.78, 10.7], [9.61, 3.83, 3.37], [8.31, 5.22, 1.15], [9.68, 6.95, 3.27], [8.25, 8.18, 8.42], [10.23, 10.01, 3.06], [8.06, 4.06, 9.93], [5.05, 8.3, 8.47], [5.6, 8.29, 5.76], [11.5, 5.38, 1.25], [11.25, 4.04, 9.39], [8.15, 10.08, 5.55], [3.56, 6.02, 6.74], [8.39, 8.22, 1.25], [6.6, 9.8, 10.78], [11.35, 11.58, 0.9], [4.29, 1.57, 8.08]], "O": [[8.48, 11.09, 1.01], [9.41, 5.62, 7.98], [1.72, 0.71, 7.4], [10.01, 3.17, 0.02], [8.59, 6.81, 5.85], [9.33, 1.02, 2.83], [0.94, 6.83, 10.55], [11.14, 6.19, 5.69], [10.44, 8.63, 5.47], [7.86, 2.52, 1.15]], "Si": [[6.6, 8.29, 9.57], [9.72, 5.03, 9.48], [1.5, 8.65, 2.2], [8.23, 6.73, 0.11], [9.48, 11.33, 9.78], [6.69, 3.92, 6.65], [7.83, 7.53, 2.97], [4.18, 8.62, 4.49], [1.2, 0.23, 2.11], [11.43, 9.83, 11.65], [10.89, 1.4, 5.69], [7.21, 11.65, 6.19], [6.52, 5.23, 9.55], [3.66, 8.88, 9.61], [4.82, 9.44, 11.61], [2.66, 5.52, 5.21], [8.33, 9.8, 7.41], [9.81, 11.4, 1.96], [7.71, 2.73, 8.51], [3.57, 2.21, 9.78], [0.39, 4.86, 5.76], [1.47, 9.28, 7.79], [11.46, 6.74, 0.03], [2.73, 10.4, 0.91], [1.9, 7.31, 9.32], [4.74, 5.72, 2.0], [4.32, 4.4, 9.91], [9.5, 8.15, 9.76], [11.48, 0.72, 10.86], [2.79, 5.36, 8.27], [8.53, 2.42, 2.67], [2.7, 3.07, 5.06], [10.0, 7.11, 5.05], [8.45, 3.67, 0.1], [5.78, 1.59, 9.31], [8.2, 6.56, 7.41], [10.11, 8.4, 2.17], [5.16, 6.94, 7.07], [5.31, 9.63, 7.14], [1.4, 2.59, 2.89], [5.04, 7.1, 0.13], [7.76, 3.85, 4.28], [1.56, 10.83, 10.51], [11.32, 10.65, 7.12], [5.04, 0.17, 5.26], [3.41, 5.11, 0.23], [6.9, 9.03, 4.58], [9.04, 1.13, 7.17], [3.2, 0.06, 7.84], [0.66, 10.46, 3.92], [0.75, 4.08, 8.0], [2.54, 9.79, 5.62], [6.94, 11.27, 9.6], [6.99, 5.37, 2.59], [5.31, 10.41, 3.33], [11.16, 3.2, 4.2], [4.68, 2.33, 6.33], [1.18, 4.21, 1.04], [3.13, 6.94, 3.27], [8.16, 9.71, 0.2], [9.83, 10.06, 4.8], [1.17, 2.14, 6.73], [11.46, 3.1, 10.91], [9.92, 5.32, 2.28]]}}, "density": {"method": "It's an input.", "g_per_cm3": 2.36}, "pressure": {"method": "The static pressure at that density, in r²SCAN+rVV10 by our DFT code.", "known_error": "It was within 1.5 GPa of VASP's in 19 films. It depends on the quench, and isn't a prediction of a deposited film's stress.", "gpa": -4.9}, "thermal_conductivity": {"method": "Calculated by the harmonic theory of Allen and Feldman, in r²SCAN+rVV10 without spin, by our plane-wave PAW DFT code. That relaxed the cell's atoms again at its volume, to 0.003 eV/Å, and found its force constants by perturbation theory, at 500 eV and the k-point (¼, ¼, ¼). They were interpolated to 4×4×4 wavevectors. The long-ranged forces of the Born charges are left out in this cell, where the filled and empty levels at that k-point, which may be a defect's, lie within 0.5 eV, and the levels there are smeared by 0.05 eV. A mode's diffusivity sums its couplings to the others by the heat flux, and we gave that sum's delta function a Gaussian's standard deviation of 1.3 meV, which is four spacings of the lower half of the modes. The modes have Bose–Einstein statistics, and the structure is frozen at every temperature. Anharmonicity, the long free paths of sound waves, any electrons' heat and a film's interfaces are left out.", "known_error": "It failed its check, and can read far too low. For 17 films of silicon nitride, silicon and carbon at room temperature, it gave a median 0.7 of the measured value, and 0.4 to 1.0 for eight in ten. It told them apart no better than one constant does. Hydrogenated silicon came out at a third of the measured value, and a bulk diamond-like carbon at under a tenth. Three carbon films read 0.8 to 1.5 at room temperature, and 0.4 to 0.9 at 100 K.", "cautions": ["Some of these results are doubtful; see the notes after them."], "at_300_k_w_per_m_k": 0.725, "along_x_y_and_z_at_300_k_w_per_m_k": [0.67, 0.751, 0.754], "by_temperature_w_per_m_k": {"100 K": 0.364, "150 K": 0.523, "200 K": 0.622, "250 K": 0.684, "300 K": 0.725, "400 K": 0.772, "500 K": 0.797, "600 K": 0.811}, "notes_on_the_results": {"cautions": ["In this cell, halving or doubling the Gaussian changes the value at 100 K by 14%."]}}, "notes_on_the_results": {"remarks": ["1 of the 6 melts ended with crystallites or stacked layers, and is left out."]}, "run_times": ["r²SCAN+rVV10 relaxation, perturbation theory and Allen–Feldman sums in our DFT code (100 atoms): 641 s on 16 vCPUs (AMD EPYC)."]}